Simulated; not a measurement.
{"formula": "ScZrCoRu", "space_group": "F-43m", "property": "plasma frequency and Fermi velocity", "method": {"name": "r²SCAN", "program": "The DFT code and BoltzTraP2 26.3.1", "known_error": "In our tests on 28 metals, its plasma frequencies missed the measured ones by 13% in the median and were mostly too high, most of all in the magnets Fe and FeSn, at 1.7 and 2.6 times the measured."}, "notes": ["BoltzTraP2 interpolated the bands from 366 irreducible k-points. The sums over the Fermi surface are at 300 K, without spin–orbit coupling. The plasma frequency is Drude's, unscreened. All electrons are taken to have one mean free path λ, which isn't calculated. Correlations that make electrons heavier are left out.", "These are the figures of the magnetic order that is given, and can change much with that order.", "The remaining notes are on the crystal's structure and ground state.", "r²SCAN puts the magnetic metals Cr, Fe and Co too low in energy beside many of their compounds, so one that has been made can seem unstable, most of all where that element is among its competing phases.", "r²SCAN can give a metal moments that are too large, or that the real one lacks, and can choose the wrong order."], "structure": {"cell": {"a": 6.407}, "sites": [["Sc", "4a", 0, 0, 0], ["Zr", "4b", 0.5, 0.5, 0.5], ["Co", "4c", 0.25, 0.25, 0.25], ["Ru", "4d", 0.75, 0.75, 0.75]], "relaxed_in": "r²SCAN", "starting_structure": "a calculated one from the Alexandria database"}, "values": {"plasma_frequency_eV": 4.21, "rms_fermi_velocity_1e5_m_per_s": 6.05, "resistivity_times_mean_free_path_1e-16_ohm_m2": 17.1}, "ground_state": {"method": "r²SCAN", "program": "dft", "energy_above_hull_meV_per_atom": 11, "magnetic_order": "antiferromagnetic"}, "notes_on_the_results": {"notes": ["On their own k-mesh, these sums have 0.30 states per eV and atom at the Fermi level."]}, "run_times": {"this_property": ["r²SCAN single point with band energies, 5 runs (8 atoms, 640 k-points, spin-polarised): from 25 s (bands at 63 k-points) to 61 s (bands at 320 k-points) on 16 vCPUs (Intel Xeon), summing to 3.6 min.", "BoltzTraP2, band interpolation and Boltzmann transport, 3 runs (8 atoms): from 7 s (8 bands, 63 irreducible k-points) to 9 s (10 bands, 366 irreducible k-points) on 4 vCPUs (AMD EPYC), summing to 23 s.", "Together these used 60 vCPU-minutes."]}}